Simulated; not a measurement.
{"formula": "La2Ni4ZnP3", "space_group": "P-4m2", "property": "optical response and colour of a metal", "method": {"name": "r²SCAN", "program": "dft", "known_error": "In our tests on 21 metals, its reflectance near 633 nm missed the measured one by 4 percentage points in the median, but by 19 to 28 in copper, TiN and AuAl₂, and in an earlier test by 38 in VN."}, "notes": ["The spectrum is that of independent particles, without local fields or spin–orbit coupling. The free electrons' damping isn't calculated, but taken as 0.1 eV. The transitions between bands are smeared by 0.1 eV, and their lifetimes, which would smooth peaks and dips, are left out.", "A reflectance is a flat surface's at normal incidence, and the colour is that of its mirror reflection in daylight. They and ε are means over polarisations. The film is free-standing and has that mean ε, and the sunlight is AM1.5G. The sphere is far smaller than the wavelength, and a value for a range is a mean over photon energy.", "r²SCAN misplaces the f levels of La, so the transitions from or to them are unreliable.", "The lowest plasmon is taken as the first energy at which ε₁ rises through zero with an ε₂ under 2, or under 5 if that zero is sharp. The strongest peak of energy loss can lie far higher. Over 8 eV ε₁ often grazes zero, so the plasmon can be many eV wide, and another zero could have counted. Its energy hasn't been tested against measurement."], "values": {"unscreened_plasma_energy_of_free_electrons_eV": 3.48, "least_unscreened_plasma_energy_over_polarisations_eV": 2.72, "polarisation_of_plasmon_and_onset": "across c", "lowest_plasmon_eV": 15.61, "interband_onset_eV": null, "reflectance_percent": {"450 nm": 44, "550 nm": 42, "633 nm": 44, "650 nm": 46}, "permittivity_at_633_nm": {"ε1": 1.7, "ε2": 13}, "interband_ε2": {"0.5 eV": 74, "0.75 eV": 32, "1 eV": 20, "1.25 eV": 21, "1.5 eV": 15, "2 eV": 13, "3 eV": 11, "5 eV": 8.9}, "colour_CIELAB": {"L*": 71, "a*": 0, "b*": -1, "C*": 1}, "sunlight_absorbed_by_an_opaque_piece_percent": 49, "daylight_through_a_10_nm_film_percent": 33, "width_of_hyperbolic_range_eV": 0.0, "absorption_of_a_small_sphere_in_water_um2_per_um3": {"400 to 700 nm": 17, "700 to 1350 nm": 7.7}, "mean_interband_ε2_from_800_to_2500_nm": 27}, "structure": {"cell": {"a": 4.062, "c": 9.433}, "sites": [["La", "2g", 0, 0.5, 0.2438], ["Ni", "1a", 0, 0, 0], ["Ni", "1b", 0.5, 0.5, 0], ["Ni", "2g", 0, 0.5, 0.6258], ["Zn", "1c", 0.5, 0.5, 0.5], ["P", "1d", 0, 0, 0.5], ["P", "2g", 0, 0.5, 0.8733]], "relaxed_in": "r²SCAN", "starting_structure": "a calculated one from the Alexandria database"}, "ground_state": {"method": "r²SCAN", "program": "dft", "energy_above_hull_meV_per_atom": 58, "magnetic_order": "none"}, "notes_on_the_results": {"notes": ["The free electrons' plasma energy is 3.48 eV (3.8 across c and 2.7 along c). The plasmon is given for light polarised across c, where the crystal conducts best. That polarisation's ε₁ first rises through zero at 1.18 eV, but with an ε₂ of 18 that is too damped to count as a plasmon. The lowest zero that is sharp, or has little loss, is the plasmon at 15.61 eV.", "Up to 8 eV, the mean ε₂ of the transitions between bands has local peaks of 11 at 4.7 eV and 9.2 at 6.6 eV. For light polarised across c, the ε₂ of the transitions between bands is already over 1 at 0.3 eV, the lowest energy that is looked at, so no onset is given. A clear window, in which it stays under 1 just above the plasmon, is looked for only where the plasmon lies under 5 eV.", "At 633 nm, by axis, ε is 1.8 + 15i across c and 1.4 + 8.9i along c. Depending on the polarisation, it reflects 48% across c and 37% along c, a contrast of 10 points by the unrounded values.", "The absorption of a small sphere of it in water has no strong, clear peak between 0.5 and 5 eV, but rises to 49 μm² per μm³ by 5 eV. The sphere's plasmon needs ε₁ near −3.5 and a small ε₂.", "From 1.18 eV to 1.89 eV, ε₁ is negative for one polarisation and positive for another, and that is the widest of several such stretches. But to count as hyperbolic it has to be larger in size than ε₂ in both, and no such range is 0.05 eV wide. Within that stretch it comes nearest at 1.64 eV, where ε is 4.7 + 17i across c and −3.7 + 13i along c."]}, "run_times": {"this_property": ["r²SCAN single point with independent-particle optics (10 atoms, 384 k-points, 192-point k-mesh for the optics, 155 bands, k·p interpolation between the k-points): 92 s on 4 vCPUs (AMD EPYC)."]}}